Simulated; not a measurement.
{"film": "amorphous In–Ga oxide (In:Ga = 3:1)", "defect": "an oxygen vacancy", "method": "Plane-wave PAW DFT in VASP 6.6.1, with the potentials In_d, Ga_d_GW, Zn, O and H, at 450 eV, in a periodic amorphous cell of about 72 metal atoms, made self-consistent at the one k-point (¼, ¼, ¼). Each run begins with a rough one in PBEsol, which in a charged cell gives a BRMIX warning, as it starts from neutral atoms. Every run is a single point at a structure that r²SCAN relaxed in our DFT code, in a cell that a learned potential had quenched. A defect's structure is a minimum from a search about one site. It needn't be the lowest there, nor its charge the stable one. The cell has one defect for about 100 O, and a uniform background cancels any charge. Its O are matched to the perfect film's by the least movement, which also names any vacant site, and a distance from the defect is from the nearest of that site and its H. The O K edge is the absorption of X-rays by one O's 1s electron, in the dipole approximation, as the mean of three polarisations. The cell is made self-consistent, without spin, with a whole 1s electron or half of one taken from that O and from the cell, in the meta-GGA r²SCAN or LAK. With that density held, the empty levels are found at four special k-points. A line's energy is its level, plus the cost in total energy of the whole hole in the same functional, plus one constant for each method, which puts crystalline ZnO's highest peak at 537.6 eV, the median of seven published spectra, which span 1.1 eV. Lines are Gaussians, 1 eV wide at half height, and there are no vibrations or excitations of a second electron. Everything is for 528 to 548 eV. The edge is where the cross-section first reaches 0.25 Mb, the mean energy is weighted by it, and a peak is a maximum that stands out by 3% of the highest. An initial-state shift is the depth of r²SCAN's 1s level with no hole, less the mean in the perfect cell. For that, the levels of the half of the atoms that lie furthest from the defect are aligned with the perfect cell's. The O is the hydroxyl's, or at a vacancy the one within 4 Å whose level the vacancy changes most, up or down. It's compared with the O at the same site of the perfect film. A film's spectrum would be the mean over all its O. The initial-state shifts aren't corrected for the charged defect's periodic images or background. In, Ga and Zn count as bonded to O within 2.65, 2.35 and 2.5 Å, and to H within 2.45, 2.2 and 2.25, and H to O within 1.3.", "film's_making": "The film is modelled by 8 cubic, periodic and stoichiometric cells of 180 atoms, with no surface and no hydrogen of their own. A learned potential cooled each from a melt, at 10 K/ps from 1,900 to 700 K, at no pressure. r²SCAN relaxed the cells to zero pressure, though a cube keeps a shear stress of about 1 GPa, and aged them: it put a vacancy (neutral, and +2) or a proton at each O, or a hydride beside each metal atom, relaxed, undid that and relaxed again, and kept any form that was over 0.04 eV lower with no O–O or metal–metal bond. A wider search can still find lower ones. A sputtered or ALD film isn't made so, and its structure may differ.", "known_errors": "At three sites in r²SCAN with a whole hole, a 3×3×3 mesh in place of the four k-points changed the cross-section by 1% on average, and moved the edge and peaks by at most 0.1 eV, though a faint peak can come or go. No larger cell was tried, and no second code has repeated a spectrum.", "lab_check": "Six measured peaks of crystalline β-Ga₂O₃, In₂O₃ and Mg(OH)₂ were compared with our nearest ones. On the scale that we had fixed beforehand, from the highest peaks of ZnO and MgO, r²SCAN's with a whole hole were 1.0 eV off on average, or 30% of the peaks' spacing, which misses our bar of 15%. That matched different peaks of MgO, so after seeing the spectra we set the scale here on ZnO alone. On it the miss is 0.5 eV (15%) with a whole hole in either functional, which is no fresh test. Half a hole does as well on the oxides, but gives no separate first peak in the hydroxide. The heights weren't checked, and we found no measured spectrum of a film like these or of a defect.", "series": "O K edges: oxygen vacancies in amorphous In–Ga oxide (In:Ga = 3:1)", "cell": {"name": "cell 2, site 74", "atoms_with_no_defect": "In54 Ga18 O108", "side_Å": 13.36, "film's_density_g/cm³": 6.51}, "charge": "+2", "metals_about_the_vacant_site_in_the_perfect_film": "In4", "atoms_within_4_Å_of_the_defect_or_described_below,_by_their_numbers_in_this_cell,_xyz_in_Å": "the vacant site: 0.00 0.00 0.00; O 134: -0.87 -1.33 -1.46; In 29: 1.13 1.97 0.28; In 21: 0.86 -0.37 -2.10; O 107: -0.23 1.56 1.79; In 35: -0.85 -0.44 2.30; O 171: -2.52 0.31 1.07; O 104: -0.46 -2.30 1.49; O 161: 1.62 1.62 -1.68; In 14: -2.80 -0.77 -0.75; O 178: 2.52 -1.23 -1.11; O 131: 2.70 1.04 1.27; O 114: -0.57 3.07 -0.62; In 31: -2.07 2.30 0.77; In 11: 3.35 -0.86 0.77; O 177: -0.24 0.97 -3.43; O 167: -3.02 0.97 -1.70; Ga 68: -0.87 -3.12 -1.88; Ga 69: 1.11 -3.00 2.16; O 124: 2.41 -1.71 2.55", "about_this_form": ["The film doesn't go back once this defect is undone, so its changes include a lasting rearrangement."], "O": "atom 134", "is": "the most changed O within 4 Å", "neighbours_(and_how_many_O_each_metal_has)": "Ga at 1.84 Å (4 O), In at 2.08 Å (5 O), In at 2.13 Å (5 O)", "from_the_defect_Å": 2.16, "in_the_perfect_film": "Ga at 1.79 Å (4 O), In at 2.08 Å (5 O), In at 2.12 Å (6 O)", "moved_from_there_Å": 0.62, "initial-state_shift_in_r²SCAN_eV": 0.71, "of_which_the_change_from_the_perfect_film_eV": 0.77, "absorption_in_the_perfect_film": {"cross-section_in_Mb_at_every_0.5_eV_from_528_eV": {"r²SCAN, whole hole": "0.00 0.00 0.00 0.00 0.00 0.01 0.04 0.09 0.22 0.43 0.68 0.95 1.07 0.93 0.71 0.65 0.74 0.80 0.80 0.81 0.75 0.66 0.57 0.52 0.54 0.55 0.51 0.46 0.43 0.40 0.41 0.43 0.40 0.37 0.36 0.35 0.34 0.32 0.33 0.34 0.32", "r²SCAN, half a hole": "0.00 0.00 0.00 0.00 0.01 0.03 0.06 0.12 0.23 0.36 0.55 0.79 1.03 1.03 0.83 0.74 0.79 0.85 0.92 0.94 0.93 0.87 0.74 0.70 0.72 0.70 0.66 0.61 0.54 0.50 0.52 0.51 0.47 0.45 0.44 0.41 0.38 0.38 0.39 0.38 0.34", "LAK, whole hole": "0.00 0.00 0.00 0.00 0.00 0.01 0.04 0.11 0.24 0.45 0.69 0.98 1.07 0.88 0.68 0.64 0.72 0.77 0.76 0.77 0.71 0.62 0.53 0.49 0.52 0.53 0.49 0.45 0.43 0.40 0.41 0.43 0.39 0.36 0.34 0.34 0.33 0.32 0.33 0.33 0.31"}, "peaks_in_eV_(and_Mb)": {"r²SCAN, whole hole": "533.9 (1.07), 537.4 (0.81), 540.3 (0.56), 543.4 (0.43)", "r²SCAN, half a hole": "534.2 (1.07), 537.4 (0.95)", "LAK, whole hole": "533.9 (1.08), 536.5 (0.77), 540.3 (0.54), 543.4 (0.43)"}, "edge_eV": {"r²SCAN, whole hole": 532.09, "r²SCAN, half a hole": 532.1, "LAK, whole hole": 532.03}, "mean_energy_eV": {"r²SCAN, whole hole": 538.62, "r²SCAN, half a hole": 538.91, "LAK, whole hole": 538.57}}, "absorption_with_the_defect": {"cross-section_in_Mb_at_every_0.5_eV_from_528_eV": {"r²SCAN, whole hole": "0.00 0.00 0.00 0.00 0.00 0.01 0.03 0.10 0.29 0.59 0.76 0.82 0.85 0.87 0.91 0.93 1.07 1.17 0.93 0.72 0.64 0.54 0.47 0.44 0.42 0.39 0.34 0.30 0.28 0.30 0.32 0.34 0.33 0.31 0.31 0.32 0.34 0.36 0.34 0.36 0.40", "r²SCAN, half a hole": "0.00 0.00 0.00 0.00 0.00 0.02 0.07 0.16 0.33 0.49 0.61 0.68 0.73 0.81 0.91 1.07 1.29 1.35 1.20 1.05 0.91 0.78 0.70 0.65 0.57 0.48 0.41 0.36 0.36 0.38 0.40 0.40 0.39 0.37 0.35 0.37 0.39 0.37 0.37 0.40 0.42", "LAK, whole hole": "0.00 0.00 0.00 0.00 0.00 0.01 0.04 0.12 0.33 0.62 0.75 0.80 0.84 0.84 0.89 0.97 1.12 1.11 0.84 0.67 0.61 0.52 0.45 0.42 0.41 0.38 0.33 0.29 0.27 0.28 0.31 0.33 0.34 0.31 0.30 0.31 0.34 0.35 0.33 0.36 0.40"}, "peaks_in_eV_(and_Mb)": {"r²SCAN, whole hole": "536.4 (1.17)", "r²SCAN, half a hole": "536.4 (1.36), 543.1 (0.40)", "LAK, whole hole": "536.2 (1.16), 543.8 (0.34)"}, "edge_eV": {"r²SCAN, whole hole": 531.92, "r²SCAN, half a hole": 531.78, "LAK, whole hole": 531.86}, "mean_energy_eV": {"r²SCAN, whole hole": 538.23, "r²SCAN, half a hole": 538.48, "LAK, whole hole": 538.19}}, "change_from_the_perfect_film_eV": {"edge": {"r²SCAN, whole hole": -0.17, "r²SCAN, half a hole": -0.32, "LAK, whole hole": -0.18}, "mean energy": {"r²SCAN, whole hole": -0.39, "r²SCAN, half a hole": -0.43, "LAK, whole hole": -0.38}}, "run_times": ["r²SCAN ground state, with core levels and field gradients, in VASP, 2 runs (179 to 180 atoms): 739 to 822 s each on 16 vCPUs (AMD EPYC).", "r²SCAN single point with a core hole, and its absorption at that density, in VASP, 2 runs (179 to 180 atoms): 2,869 to 2,928 s each on 16 vCPUs (AMD EPYC).", "r²SCAN single point with half a core hole, and its absorption at that density, in VASP, 2 runs (179 to 180 atoms): 2,635 to 3,088 s each on 16 vCPUs (AMD EPYC, Intel Xeon).", "LAK single point with a core hole, and its absorption at that density, in VASP, 2 runs (179 to 180 atoms): 2,850 to 3,834 s each on 16 vCPUs (Intel Xeon).", "LAK ground state, with core levels and field gradients, in VASP, 2 runs (179 to 180 atoms): 961 to 1,140 s each on 16 vCPUs (AMD EPYC)."]}